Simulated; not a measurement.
{"formula": "RbNa2Cu3As2", "space_group": "R-3m", "property": "elastic stiffness", "method": {"name": "r²SCAN, from the stresses under strains of about 1% with the atoms relaxed, at 0 K", "program": "dft", "known_error": "In our tests of r²SCAN on semiconductors and insulators without moments, the bulk modulus was typically 6% from the measured one (167 crystals), and the shear modulus 4%, mostly too high (57)."}, "notes": ["The constants are the independent ones, in Voigt's notation, with x along a and y in the plane of a and b.", "The first three moduli are a polycrystal's, as Hill's means of Reuss's and Voigt's bounds, and they give the sound speeds and the Debye temperature. The hydrostatic bulk modulus is a single crystal's, in the limit of zero pressure. The minimum conductivity is Cahill's estimate of what vibrations alone would carry in the same solid fully disordered, at high temperature, and isn't the crystal's.", "An elastically stable crystal can still have unstable vibrations."], "caution": "Some of these results are doubtful; see the notes after them.", "values": {"bulk_modulus_GPa": 29.3, "shear_modulus_GPa": 19.2, "young_modulus_GPa": 47.2, "poisson_ratio": 0.23, "elastically_stable": true, "elastic_constants_GPa": {"C11": 62.3, "C12": 19.9, "C13": 22.2, "C33": 28.9, "C44": 29.9, "C14": -6.5}, "density_g_per_cm3": 4.54, "hydrostatic_bulk_modulus_GPa": 27.2, "bulk_modulus_bounds_GPa": [27.2, 31.3], "shear_modulus_bounds_GPa": [16.2, 22.1], "universal_anisotropy_index": 2.0, "bulk_over_shear_modulus": 1.53, "young_moduli_along_x_y_z_GPa": [43.4, 43.4, 16.9], "linear_compressibilities_along_x_y_z_per_TPa": [4.82, 4.82, 27.2], "longitudinal_sound_speed_km_per_s": 3.48, "transverse_sound_speed_km_per_s": 2.06, "mean_sound_speed_km_per_s": 2.28, "debye_temperature_K": 244, "minimum_lattice_thermal_conductivity_W_per_m_K": 0.54}, "structure": {"cell": {"a": 5.352, "c": 20.884}, "sites": [["Rb", "3a", 0, 0, 0], ["Na", "6c", 0, 0, 0.4173], ["Cu", "9d", 0.5, 0, 0.5], ["As", "6c", 0, 0, 0.2512]], "relaxed_in": "r²SCAN", "starting_structure": "a calculated one, made by putting other elements into a structure from the Materials Project or the Crystallography Open Database and relaxing it with the learned potential PET-OMat"}, "ground_state": {"method": "r²SCAN", "program": "dft", "energy_above_hull_meV_per_atom": 0, "magnetic_order": "none"}, "notes_on_the_results": {"notes": ["The crystal is so anisotropic that its polycrystal's shear modulus, and what follows from that, is only a rough guide.", "The remaining notes are on the crystal's structure and ground state.", "At its size, the gap in r²SCAN is typically 20 to 40% too narrow, by our tests, and can be under half the real one."]}, "run_times": {"this_property": ["r²SCAN relaxation in a fixed cell for the elastic constants, 5 runs (8 atoms, 320 k-points): from 15 s (1 step) to 37 s (4 steps) on 16 vCPUs (Intel Xeon), summing to 1.9 min."]}}